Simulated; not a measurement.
{"formula": "InGaSiF6", "space_group": "P3m1", "property": "band gap under pressure", "method": {"name": "r²SCAN, from cells of slightly less and more volume with the shape and atoms relaxed, at 0 K", "program": "dft", "known_error": "In our tests of r²SCAN on nine mostly stiff crystals without moments, the gap's dE/d ln V was on average 1.0 eV from the measured one and its dE/dP 7 meV per GPa, though a soft crystal's error per GPa can be many times that."}, "notes": ["The remaining notes are on the crystal's structure and ground state.", "The gap of a halide in r²SCAN is typically 25 to 35% too narrow, by our tests."], "values": {"gap_slope_with_pressure_meV_per_GPa": -254, "gap_slope_with_log_volume_eV": 4.23, "least_direct_gap_slope_with_log_volume_eV": 4.23, "hydrostatic_bulk_modulus_GPa": 16.7}, "structure": {"cell": {"a": 5.654, "c": 5.002}, "sites": [["In", "1a", 0, 0, 0], ["Ga", "1b", "1/3", "2/3", 0.4534], ["Si", "1c", "2/3", "1/3", 0.5932], ["F", "3d", 0.5236, 0.4764, 0.7876], ["F", "3d", 0.8091, 0.1909, 0.401]], "relaxed_in": "r²SCAN", "starting_structure": "a calculated one from the Alexandria database"}, "ground_state": {"method": "r²SCAN", "program": "dft", "energy_above_hull_meV_per_atom": 71, "band_gap_eV": 4.55, "magnetic_order": "none"}, "notes_on_the_results": {"notes": ["With 2% less and more volume (steps of 0.02 in ln V), and the shape and atoms relaxed, the pressure changes by +0.36 and −0.31 GPa, which is a bulk modulus of 16.7 GPa. Each 1% of volume changes a by 0.16% and c by 0.68%.", "The r²SCAN gap changes by −88 meV when squeezed and by +82 meV when stretched, so dE/d ln V is 4.23 eV and dE/dP is −253.6 meV per GPa.", "The gap stays direct, so the least direct gap has nearly the same slope."]}, "run_times": {"this_property": ["r²SCAN relaxation in a fixed cell, 5 runs (9 atoms, 384 k-points): from 6 s (1 step) to 15 s (5 steps) on 16 vCPUs (AMD EPYC), summing to 51 s.", "r²SCAN single point with band energies, 3 runs (9 atoms, 80 k-points, bands at 52 k-points): 13 to 14 s each on 4 vCPUs (AMD EPYC), summing to 40 s.", "Together these used 16 vCPU-minutes."]}}